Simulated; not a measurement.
{"formula": "(NH4)2Be2NiF8·6H2O", "space_group": "P2_1/c", "property": "orbital make-up of the electronic states", "method": {"name": "r²SCAN+U+rVV10 (U = 2.4 eV on Ni), with Löwdin's projections of the states", "program": "our DFT code", "known_error": "In our tests on eleven compounds of Cr to Ni, VASP's U, which acts on other orbitals than our DFT code's, gave the d states 1 to 9 points more of the valence edge, in one made the lowest empty state another band's, and moved the d states' centre up by up to 0.4 eV and the anion's p down by up to 0.6 in the five where those were compared, while another choice of orbitals often changes a share by 10 to 60% of itself."}, "notes": ["Our DFT code projects the states on free atoms' orbitals, made orthogonal by Löwdin's method, and our own script averages over energy, so counts and shares are approximate.", "A shell's centre is the mean energy of the middle 80% of its filled states, over all its element's atoms, and its marks are the means around their 10% and 90% points. Its count includes its share of the bonds, so a formally empty shell has one too.", "What a shell has below the lowest energy that is counted, as in the 2s bands of N, O and F, is left out, so its count can be short.", "Energies are from the valence-band top, and states are counted down to −12 eV. A shell may have gaps between its marks, so its centre is a mean and needn't be a level. Weight in a distant band can pull a mark far out, and the centre too.", "The U lowers the filled states of the shell that it acts on and raises the empty ones, so these figures depend on its size.", "The shares of the highest filled and the lowest empty state are means over any states that are degenerate with them. Those within 0.3 eV can differ, since a flatter band nearby can outweigh that state.", "The rest of the states lies in shells that aren't named, such as most elements' outer s, or in no orbital, as between the atoms. Most metals' empty p shells aren't projected on, so their neighbours' counts and shares take in part of that weight.", "The remaining notes are on the crystal's structure and ground state.", "In our tests on five chlorides and bromides, the gap in r²SCAN with a U was up to 1.5 eV too narrow. We have tested no fluoride, whose gap may be several eV too narrow.", "r²SCAN+U+rVV10 can choose the wrong magnetic order, or give one to a crystal that really has none."], "caution": "The crystal's structure or ground state is in some doubt; see the notes after the results.", "structure": {"cell": {"a": 5.924, "b": 12.428, "c": 9.154, "beta": 107.33}, "sites": [["N", "4e", 0.3898, 0.1399, 0.6369], ["H", "4e", 0.0362, 0.1795, 0.8606], ["H", "4e", 0.0442, 0.5925, 0.769], ["H", "4e", 0.1082, 0.1319, 0.2441], ["H", "4e", 0.2444, 0.1621, 0.5483], ["H", "4e", 0.3395, 0.0944, 0.2075], ["H", "4e", 0.3379, 0.6458, 0.539], ["H", "4e", 0.3522, 0.5586, 0.4184], ["H", "4e", 0.356, 0.0685, 0.6838], ["H", "4e", 0.4323, 0.1979, 0.7207], ["H", "4e", 0.5311, 0.1272, 0.5954], ["Be", "4e", 0.2415, 0.6407, 0.0977], ["Ni", "2a", 0, 0, 0], ["O", "4e", 0.0544, 0.1039, 0.8371], ["O", "4e", 0.173, 0.1129, 0.1611], ["O", "4e", 0.3157, 0.5688, 0.5148], ["F", "4e", 0.0035, 0.6841, 0.1141], ["F", "4e", 0.2065, 0.5782, 0.9471], ["F", "4e", 0.3625, 0.5662, 0.2349], ["F", "4e", 0.4155, 0.7346, 0.1029]], "relaxed_in": "r²SCAN+U+rVV10 (U = 2.4 eV on Ni)", "starting_structure": "a calculated one from the Materials Project"}, "values": {"filled_shells": {"N 2p": {"electrons_per_atom": 4.2, "centre_eV": -6.98, "lower_mark_eV": -7.4, "upper_mark_eV": -4.5}, "H 1s": {"electrons_per_atom": 0.4, "centre_eV": -7.16, "lower_mark_eV": -7.6, "upper_mark_eV": -5.3}, "Ni 3d": {"electrons_per_atom": 8.2, "centre_eV": -1.63, "lower_mark_eV": -4.6, "upper_mark_eV": -0.3}, "O 2p": {"electrons_per_atom": 5.1, "centre_eV": -3.97, "lower_mark_eV": -7.5, "upper_mark_eV": -1.2}, "F 2p": {"electrons_per_atom": 5.6, "centre_eV": -3.25, "lower_mark_eV": -5.3, "upper_mark_eV": -2.2}}, "shares_within_0.3_eV_of_the_valence_band_top_percent": {"O 2p": 60, "Ni 3d": 34, "F 2p": 1, "H 1s": 1, "the rest": 3}, "shares_within_0.3_eV_of_the_conduction_band_bottom_percent": {"Ni 3d": 85, "O 2p": 8, "H 1s": 2, "the rest": 5}, "shares_of_the_highest_filled_state_percent": {"O 2p": 62, "Ni 3d": 33, "F 2p": 1, "the rest": 3}, "shares_of_the_lowest_empty_state_percent": {"Ni 3d": 86, "O 2p": 8, "H 1s": 1, "the rest": 4}, "other_spins_edge_below_the_valence_band_top_eV": 0.37, "other_spins_edge_above_the_conduction_band_bottom_eV": 0.2, "top_and_bottom_have_opposite_spins": true}, "ground_state": {"method": "r²SCAN+U+rVV10", "program": "our DFT code", "energy_above_hull_meV_per_atom": 0, "magnetic_order": "ferromagnetic", "kind_of_order_is_decided_in_this_method": false}, "notes_on_the_results": {"notes": ["The remaining notes are on the crystal's structure and ground state.", "The magnetic order is undecided, since the lowest states are too close to rank with confidence."]}, "run_times": {"this_property": ["Our DFT code, r²SCAN+U+rVV10 single point with density of states (78 atoms, 45 k-points, 350-point k-mesh for the density of states, spin-polarised): 7.9 min on 16 vCPUs (Intel Xeon)."]}}